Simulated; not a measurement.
{"formula": "YbPdAl", "space_group": "Pnma", "property": "electric field gradients and quadrupole couplings", "method": {"name": "r²SCAN", "program": "our DFT code", "known_error": "In our tests on 74 crystals, 83 quadrupole couplings of various elements lay typically 10% from the measured ones, and within 25% four times in five, though small ones can be far off."}, "notes": ["The gradients are for atoms at rest. Vzz is the tensor's principal value of largest size. A coupling is the size of eQVzz/h, for the isotope's tabulated quadrupole moment Q (Stone, IAEA, INDC(NDS)-0833, 2021).", "Spin–orbit coupling is left out, which can move the gradients at and beside Yb. In our tests it moved some heavy elements' by next to nothing, and Bi's in Bi₂Se₃ by over half.", "The gradient at Pd is what is left of large parts that cancel. In our repeats of gradients over 0.3 × 10²¹ V/m² that passed our other checks, our DFT code's and VASP's sizes differed by over a quarter at 3 of 36 sites of Pd and 12 of 55 of Pt.", "The remaining notes are on the crystal's structure and ground state.", "r²SCAN binds trivalent Yb too weakly, by about 0.6 eV for each Yb atom beyond its usual error, and divalent YbCl₂ by 0.4, in our tests against measurement. It also puts Yb's filled 4f levels too high, which narrows the gap of a compound of divalent Yb or closes it."], "caution": "Some of these results are doubtful; see the notes after them.", "values": {"sites": {"Yb": {"Vzz_1e21_V_per_m2": null}, "Pd": {"Vzz_1e21_V_per_m2": 9.43, "asymmetry": 0.32, "isotope": "105Pd", "quadrupole_coupling_size_MHz": 151, "highest_NQR_line_MHz": 44.3}, "Al": {"Vzz_1e21_V_per_m2": -1.23, "asymmetry": 0.03, "Vzz_axis": "at 57° to its shortest bond (to Pd)", "isotope": "27Al", "quadrupole_coupling_size_MHz": 4.35, "highest_NQR_line_MHz": 1.3}}}, "structure": {"cell": {"a": 6.952, "b": 4.285, "c": 7.897}, "sites": [["Yb", "4c", 0.0315, 0.25, 0.1774], ["Pd", "4c", 0.2755, 0.25, 0.8764], ["Al", "4c", 0.1387, 0.25, 0.5602]], "relaxed_in": "r²SCAN", "starting_structure": "a calculated one from the Materials Project"}, "ground_state": {"method": "r²SCAN", "program": "our DFT code", "energy_above_hull_meV_per_atom": 0, "magnetic_order": "none"}, "notes_on_the_results": {"notes": ["In 10²¹ V/m², Vzz comes out as +8.31 (asymmetry 0.05) at Yb. That isn't given as a value, since the f shell may be partly filled, and this calculation can't be relied on for which of its orbitals are filled.", "Among the atoms of Al, Vzz lies along 2 different directions.", "By Löwdin's projections, Al's p orbital along the axis of Vzz holds 0.80 electrons, and the two across it 0.69 each on average. These counts move charge from anions to cations, so they compare only between sites with like neighbours, and to about 0.03 electron. In our tests an imbalance of under 0.2 electron followed the gradient poorly.", "At Pd, a coarser mesh of k-points may change the gradient by up to a quarter, or by 0.04 × 10²¹ V/m² where it is small.", "The remaining notes are on the crystal's structure and ground state.", "Learned potentials relaxed some other structures of this formula and put them higher, and DFT didn't calculate them, so one may still be lower.", "Spin–orbit coupling takes the ground state's density of states at the Fermi level from 0.91 to 2.11 per eV per atom. So large a change may come from a sharp peak, and is then unreliable."]}, "run_times": {"this_property": ["Our DFT code, r²SCAN single point with electric field gradients, 2 runs (12 atoms): 22 s (400 k-points) and 29 s (792 k-points) on 16 vCPUs (AMD EPYC).", "Our DFT code, r²SCAN single point (12 atoms, 400 k-points): 24 s on 16 vCPUs (AMD EPYC).", "Together these used 20 vCPU-minutes."]}}